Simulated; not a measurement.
{"formula": "SrMn2As2", "space_group": "P-3m1", "property": "sound speeds, the Debye temperature, and rough estimates of the thermal conductivity", "method": {"name": "Christoffel's equation for sound, starting from the crystal as relaxed in AM05", "program": "VASP 6.6.1", "run_in": "AM05", "by_quantity": ["Debye temperature, longitudinal speed of sound, transverse speed of sound: AM05, from the elastic constants"], "in_general": "The elastic constants, from strained cells in the ground state's own method, give the speeds and the Debye temperature. Cahill's model gives the conductivity of a glass, and Slack's formula a rough one for the crystal, with no scattering calculated and the anharmonicity guessed from Poisson's ratio. In our test on 51 measured crystals, with r²SCAN's elastic constants, Slack's was typically off by a factor of 2.6, either way. The ground state's own program gives the stresses. Our own scripts fit the elastic constants to them, and apply the published formulas."}, "values": {"longitudinal_sound_speed_of_a_polycrystal_in_km/s": 4.21, "shear_sound_speed_of_a_polycrystal_in_km/s": 2.48, "Debye_mean_of_the_sound_speeds_in_km/s": 2.71, "highest_sound_speed_in_any_direction_in_km/s": 4.71, "lowest_sound_speed_in_any_direction_in_km/s": 1.96, "acoustic_impedance_of_a_polycrystal_in_MRayl": 23.0, "Debye_temperature_from_the_elastic_constants_in_K": 291, "least_lattice_thermal_conductivity_at_300_K_by_Cahill's_model_in_W/(m_K)": 0.63, "lattice_thermal_conductivity_at_300_K_by_Slack's_formula_in_W/(m_K)": null}, "structure": {"cell": {"a": 4.123, "c": 7.194}, "sites": [["Sr", "1a", 0, 0, 0], ["Mn", "2d", "1/3", "2/3", 0.3899], ["As", "2d", "1/3", "2/3", 0.721]], "relaxed_in": "AM05", "starting_structure": "a calculated one from the Materials Project"}, "notes_on_the_results": {"notes": ["Sound, from the elastic constants by VASP's AM05: in a polycrystal 4.21 km/s lengthwise and 2.48 in shear, from a bulk modulus of 52.1 GPa, a shear modulus of 33.5 GPa and a density of 5.45 g/cm³. Its acoustic impedance is 23.0 MRayl.", "The three waves' speeds in km/s are 4.03, 3.03 and 1.96 along a; 4.60, 2.78 and 2.78 along c. Over all directions they range from 1.96 to 4.71.", "Debye temperature: 291 K, from a mean speed of 2.71 km/s, which is over the single crystal's directions and weights the slowest waves most.", "Cahill's model gives 0.63 W/(m K) at 300 K for the conductivity that its lattice would have as a glass, which is roughly the least that it could have.", "In AM05 it is a metal, whose electrons carry and scatter heat, so Slack's estimate is left out."]}, "run_times": {"this_calculation": ["The learned potential PET-OMat, finite-difference Hessian to precondition DFT's relaxation, 5 runs (5 atoms): 8 to 12 s each on 4 vCPUs (AMD EPYC), summing to 49 s.", "VASP, AM05 relaxation in a fixed cell for the elastic constants, 5 runs (5 atoms, 2,890 k-points, spin-polarised): from 17 min (3 steps) to 3.1 h (5 steps) on 16 vCPUs (AMD EPYC), summing to 9.6 h.", "Together these used 154 vCPU-hours."]}}